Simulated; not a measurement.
{"formula": "Sc2RhPtAl4", "space_group": "Amm2", "property": "optical response and colour of a metal", "method": {"name": "r²SCAN", "program": "dft", "known_error": "In our tests on 21 metals, its reflectance near 633 nm missed the measured one by 4 percentage points in the median, but by 19 to 28 in copper, TiN and AuAl₂, and in an earlier test by 38 in VN."}, "notes": ["The spectrum is that of independent particles, without local fields or spin–orbit coupling. The free electrons' damping isn't calculated, but taken as 0.1 eV. The transitions between bands are smeared by 0.1 eV, and their lifetimes, which would smooth peaks and dips, are left out.", "A reflectance is a flat surface's at normal incidence, and the colour is that of its mirror reflection in daylight. They and ε are means over polarisations. The film is free-standing and has that mean ε, and the sunlight is AM1.5G. The sphere is far smaller than the wavelength, and a value for a range is a mean over photon energy.", "The lowest plasmon is taken as the first energy at which ε₁ rises through zero with an ε₂ under 2, or under 5 if that zero is sharp. The strongest peak of energy loss can lie far higher. Over 8 eV ε₁ often grazes zero, so the plasmon can be many eV wide, and another zero could have counted. Its energy hasn't been tested against measurement."], "values": {"unscreened_plasma_energy_of_free_electrons_eV": 4.18, "least_unscreened_plasma_energy_over_polarisations_eV": 3.57, "polarisation_of_plasmon_and_onset": "along b", "lowest_plasmon_eV": 16.2, "interband_onset_eV": null, "reflectance_percent": {"450 nm": 47, "550 nm": 51, "633 nm": 55, "650 nm": 56}, "permittivity_at_633_nm": {"ε1": -2.9, "ε2": 17}, "interband_ε2": {"0.5 eV": 49, "0.75 eV": 37, "1 eV": 25, "1.25 eV": 27, "1.5 eV": 26, "2 eV": 16, "3 eV": 12, "5 eV": 9.4}, "plasmonic_quality_−ε1/ε2_at_633_nm": 0.17, "colour_CIELAB": {"L*": 77, "a*": 2, "b*": 5, "C*": 5}, "sunlight_absorbed_by_an_opaque_piece_percent": 42, "daylight_through_a_10_nm_film_percent": 29, "width_of_hyperbolic_range_eV": 0.0, "absorption_of_a_small_sphere_in_water_um2_per_um3": {"400 to 700 nm": 19, "700 to 1350 nm": 5.6}, "mean_interband_ε2_from_800_to_2500_nm": 31}, "structure": {"cell": {"a": 6.887, "b": 4.143, "c": 9.637}, "sites": [["Sc", "2a", 0, 0, 0], ["Sc", "2b", 0.5, 0, 0.141], ["Rh", "2a", 0, 0, 0.2775], ["Pt", "2b", 0.5, 0, 0.8585], ["Al", "4c", 0.1962, 0, 0.7119], ["Al", "4c", 0.2992, 0, 0.4251]], "relaxed_in": "r²SCAN", "starting_structure": "a calculated one from the Open Quantum Materials Database"}, "ground_state": {"method": "r²SCAN", "program": "dft", "energy_above_hull_meV_per_atom": 38, "magnetic_order": "none"}, "notes_on_the_results": {"notes": ["The free electrons' plasma energy is 4.18 eV (3.6 along a, 4.7 along b and 4.2 along c). The plasmon is given for light polarised along b, where the crystal conducts best. That polarisation's ε₁ first rises through zero at 2.55 eV, but with an ε₂ of 7.9 that is too damped to count as a plasmon. The lowest zero that is sharp, or has little loss, is the plasmon at 16.20 eV.", "For light polarised along b, the ε₂ of the transitions between bands is already over 1 at 0.3 eV, the lowest energy that is looked at, so no onset is given. A clear window, in which it stays under 1 just above the plasmon, is looked for only where the plasmon lies under 5 eV.", "At 633 nm, depending on the polarisation, it reflects 54% along a, 60% along b and 52% along c, a contrast of 8 points.", "The absorption of a small sphere of it in water has no strong, clear peak between 0.5 and 5 eV, but rises to 52 μm² per μm³ by 5 eV. The sphere's plasmon needs ε₁ near −3.5 and a small ε₂.", "From 2.48 eV to 5.33 eV, ε₁ is negative for one polarisation and positive for another, and that is the widest of several such stretches. But to count as hyperbolic it has to be larger in size than ε₂ in both, and no such range is 0.05 eV wide. Within that stretch it comes nearest at 3.20 eV, where ε is −2.6 + 13i along a, 2.7 + 9.7i along b and −2.9 + 8.4i along c."]}, "run_times": {"this_property": ["r²SCAN single point with independent-particle optics (8 atoms, 480 k-points, 240-point k-mesh for the optics, 98 bands, k·p interpolation between the k-points): 70 s on 4 vCPUs (AMD EPYC)."]}}